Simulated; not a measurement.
{"formula": "Mg3Bi2", "space_group": "P-3m1", "property": "relaxed structure and ground state", "method": {"name": "BLYP", "program": "dft", "in_general": "The crystal is relaxed with density functional theory in a plane-wave PAW code, using BLYP, a GGA functional, with spin. DFT starts from a learned potential's guess (PET-MAD or PET-OMat) where that lies near the starting structure, and from the starting structure too where the guess goes far. A few collinear magnetic orders are tried wherever a moment survives, and the relaxation keeps the starting symmetry unless such an order lowers it. All this is at 0 K, for perfectly ordered crystals, without zero-point energy, spin–orbit coupling, a Hubbard U or long-range dispersion forces."}, "structure": {"cell": {"a": 4.769, "c": 7.622}, "sites": [["Mg", "1a", 0, 0, 0], ["Mg", "2d", "1/3", "2/3", 0.3719], ["Bi", "2d", "1/3", "2/3", 0.7728]], "relaxed_in": "BLYP", "starting_structure": "a calculated one from the Materials Project", "before_relaxation": {"space_group": "P-3m1", "cell": {"a": 4.676, "c": 7.407}, "sites": [["Mg", "1a", 0, 0, 0], ["Mg", "2d", "1/3", "2/3", 0.37], ["Bi", "2d", "1/3", "2/3", 0.777]]}}, "values": {"volume_Å3_per_atom": 30.02, "density_g_per_cm3": 5.43, "formation_energy_eV_per_atom": -0.31, "band_gap_eV": 0.0, "magnetic_order": "none"}, "notes_on_the_results": {"notes": ["Relaxed Mg₃Bi₂: space group P-3m1, 5 atoms in the primitive cell, 30.02 Å³ per atom, 5.43 g/cm³", "Neighbours: Mg1 has 6 Bi at 3.25 Å [octahedron, angles 86 to 94°]. Mg2 has 4 Bi (3 at 2.97 and 1 at 3.06 Å) and 3 Mg at 3.38 Å. Bi has 7 Mg (3 at 2.97, 1 at 3.06 and 3 at 3.25 Å).", "Formation energy: −0.310 eV per atom, from hcp Mg (space group P6_3/mmc) and rhombohedral Bi (space group R-3m).", "Magnetism: no moments survive from a start with parallel spins.", "Band gap (BLYP): none, as the valence and conduction bands overlap, by at least 0.17 eV. The density of states at the Fermi level, averaged over about 0.1 eV, is 0.07 per eV per atom."]}, "run_times": {"this_calculation": ["BLYP single point, 4 runs (5 atoms): from 3 s (288 k-points, light settings) to 5 s (756 k-points) on 4 vCPUs (AMD EPYC), summing to 16 s.", "BLYP relaxation (5 atoms, 320 k-points, 6 steps): 6 s on 4 vCPUs (AMD EPYC).", "BLYP single point with band energies, 3 runs (5 atoms, 320 k-points): from 4 s (bands at 30 k-points) to 7 s (bands at 192 k-points) on 4 vCPUs (AMD EPYC), summing to 15 s.", "BLYP single point with band energies (5 atoms, 320 k-points, bands at 626 k-points): 17 s on 16 vCPUs (Intel Xeon).", "Together these used 7.0 vCPU-minutes."]}}